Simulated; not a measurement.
{"material": "In(101) on LaScO₃(001) (orthorhombic perovskite structure)", "family": "metal films on oxides and halides", "design": {"metal": "In(101)", "substrate": "LaScO3(001)"}, "interface": "In(101) on LaScO₃(001) (orthorhombic perovskite structure)", "metal_structure": "body-centred tetragonal", "model": "A clean film on a clean face, at 0 K. It is strained to a common cell with at least six of its atoms to a layer, and never to a smaller one or a multiple of that, even where the two lattices match, so it usually meets the face at many different sites. The work of adhesion is the work to part them, or twice the metal's surface energy if that is less. The contact angle follows from it by the Young–Dupré equation.", "method": "r²SCAN+rVV10 with PAW at 450 eV, in the DFT code. The learned potential PET-MAD searched for the face's reconstruction and the film's placing, and DFT relaxed the lowest that it found, with the ceramic's lower half held and the film's outer layers rigid. There is no dipole correction. Each material's crystal and surface energy, and an insulator's band edges, were calculated once beforehand, and aren't among this design's timed runs.", "check_against_measurements": {"summary": "The work of adhesion was compared with published wetting, mostly read at second hand (Harding 1970, Ogino 1973, Li 1992, Gladkikh 2015, and others). Nearly all is of liquid drops, whose works were divided by 0.78, the median ratio of the liquids' measured tensions to the calculated surface energies. On 46 pairs, changes were 0.73 J/m² off, against 0.84 for predicting none, but changes of substrate alone were no better than predicting none, and Fe, Co and Ni on silica came out about 1 J/m² too low. So the least change is supported only for a change of metal. A single contact angle, fitted to all pairs, does better, at 0.60. Pairs that reacted in the laboratory were left out, though some are allowed here, such as Ti on MgO. The angle was not scored, and the height and the barrier are unchecked. Three pairs that were found later, on Y₂O₃ and BaTiO₃, were missed by 0.4 to 0.6 J/m², and leave those figures nearly as they are. Only 16 of the listed crystals were compared, so the rest are unchecked, as are films of Sb, Bi and compounds.", "properties": {"work of adhesion": {"bar": "missed, with an error in a change of 0.73 J/m² where at most 0.45 was allowed, and 73% of signs right where 80% were needed", "least_change_taken_as_resolved": "0.8 J/m²"}}, "failed": {"a work of adhesion's change between two substrates": "an error in a change of 0.68 J/m², against a bar of 0.45 and 0.60 for predicting no change"}}, "work_of_adhesion_J_per_m2": 0.73, "work_to_part_J_per_m2": 0.73, "work_to_part_before_sides_relax_J_per_m2": 0.99, "work_to_part_by_PET_MAD_J_per_m2": 0.49, "given_back_as_sides_relax_J_per_m2": {"film": 0.13, "ceramic": 0.13}, "contact_angle_degrees": 66, "metal_surface_energy_J_per_m2": 0.52, "ceramic_surface_energy_mean_of_both_faces_J_per_m2": 1.52, "first_layer_above_highest_ceramic_atom_angstrom": 2.46, "first_layer_to_nearest_ceramic_atom": {"In–O": {"least_angstrom": 2.24, "mean_angstrom": 3.15, "film_atoms": 10, "film_atoms_near_the_least": 4, "near_means_within_angstrom": 0.35}, "In–La": {"least_angstrom": 3.58, "mean_angstrom": 3.73, "film_atoms": 10, "film_atoms_near_the_least": 10, "near_means_within_angstrom": 0.35}, "In–Sc": {"least_angstrom": 3.56, "mean_angstrom": 3.92, "film_atoms": 10, "film_atoms_near_the_least": 8, "near_means_within_angstrom": 0.35}}, "in_the_top_angstrom_of_a_cell_of_the_bare_face": "3 O, 2 La and 2 Sc", "area_angstrom2": 93.2, "film_principal_strains": [0.0001, -0.0185], "angle_as_laid_between_film_shortest_in_plane_bond_and_face_shortest_repeat_degrees": 90.0, "k_mesh": [5, 2, 1], "electron_barrier_with_HSE06_edges_eV": 2.29, "ceramic_HSE06_gap_on_its_mesh_eV": 5.86, "barrier_range_over_the_middle_atoms_eV": 0.4, "barrier_definition": "The bulk's HSE06 conduction edge, lined up on the electrostatic potential at the slab's middle atoms, less the slab's r²SCAN+rVV10 Fermi level. The range is the span of those atoms' line-ups. That span is between single sites of a thin, relaxed slab, and isn't the mean's error. In 173 test designs the innermost atoms alone moved the mean by at most about 0.25 eV.", "bulk_HSE06_and_r2SCAN_edges_seconds_on_16_CPUs": 309, "crystals": ["LaScO₃ is indexed in Pnma, with a = 5.776 Å, b = 8.071 Å, c = 5.665 Å, as DFT relaxed it. It started from the Crystallography Open Database's entry 1532823, which PET-MAD relaxed first."], "structure_relaxed_by_PET_MAD": {"cell_angstrom": [[5.776, 0.0, 0.0], [0.0, 16.143, 0.0], [0.0, 0.0, 32.094]], "elements": ["O", "O", "O", "O", "O", "O", "La", "La", "Sc", "Sc", "Sc", "Sc", "La", "La", "O", "O", "O", "O", "O", "O", "O", "O", "O", "O", "O", "O", "La", "La", "Sc", "Sc", "Sc", "Sc", "La", "La", "O", "O", "O", "O", "O", "O", "O", "O", "O", "O", "O", "O", "La", "La", "Sc", "Sc", "Sc", "Sc", "La", "La", "O", "O", "O", "O", "O", "O", "O", "O", "O", "O", "O", "O", "La", "La", "Sc", "Sc", "Sc", "Sc", "La", "La", "O", "O", "O", "O", "O", "O", "In", "In", "In", "In", "In", "In", "In", "In", "In", "In", "In", "In", "In", "In", "In", "In", "In", "In", "In", "In", "In", "In", "In", "In", "In", "In", "In", "In", "In", "In", "In", "In", "In", "In", "In", "In", "In", "In", "In", "In"], "positions_angstrom": [[3.713, 4.114, 5.5], [3.713, 12.186, 5.5], [3.713, 8.003, 5.502], [3.713, 16.075, 5.502], [0.271, 2.022, 5.806], [0.271, 10.094, 5.806], [2.697, 6.058, 6.321], [2.697, 14.129, 6.321], [5.529, 0.083, 6.372], [5.529, 8.155, 6.372], [5.529, 3.96, 6.371], [5.529, 12.032, 6.371], [2.684, 2.023, 6.149], [2.684, 10.094, 6.149], [0.149, 6.058, 6.53], [0.149, 14.13, 6.53], [1.631, 3.757, 7.514], [1.631, 11.828, 7.514], [1.63, 0.295, 7.516], [1.63, 8.366, 7.516], [4.666, 3.684, 8.126], [4.666, 11.755, 8.126], [4.666, 0.357, 8.128], [4.666, 8.428, 8.128], [3.124, 6.056, 8.607], [3.124, 14.128, 8.607], [0.253, 2.021, 9.157], [0.253, 10.093, 9.157], [2.876, 16.142, 9.166], [2.876, 8.07, 9.166], [2.877, 4.042, 9.165], [2.877, 12.114, 9.165], [5.584, 6.056, 9.18], [5.584, 14.127, 9.18], [2.703, 2.02, 9.693], [2.703, 10.092, 9.693], [1.18, 4.453, 10.339], [1.18, 12.525, 10.339], [1.18, 7.654, 10.339], [1.18, 15.725, 10.339], [4.077, 4.445, 10.88], [4.08, 12.519, 10.883], [4.08, 7.657, 10.882], [4.077, 15.733, 10.879], [5.571, 2.018, 11.513], [5.573, 10.09, 11.511], [2.652, 6.055, 11.958], [2.652, 14.125, 11.958], [5.772, 16.145, 12.043], [5.774, 8.076, 12.05], [5.772, 4.033, 12.044], [5.774, 12.102, 12.05], [3.151, 2.021, 12.008], [3.155, 10.092, 12.014], [0.212, 6.052, 12.597], [0.212, 14.128, 12.595], [1.838, 3.724, 13.03], [1.852, 11.818, 13.006], [1.842, 0.31, 13.028], [1.855, 8.361, 13.004], [4.626, 3.732, 13.797], [4.639, 11.793, 13.815], [4.63, 0.295, 13.803], [4.64, 8.376, 13.82], [3.063, 6.05, 14.529], [3.064, 14.126, 14.529], [5.493, 2.016, 15.25], [5.473, 10.085, 15.31], [2.699, 0.068, 14.777], [2.689, 8.136, 14.764], [2.695, 3.967, 14.779], [2.688, 12.042, 14.765], [5.487, 6.043, 14.86], [5.49, 14.134, 14.857], [3.102, 2.017, 15.325], [3.043, 10.088, 15.272], [0.92, 4.135, 15.774], [0.913, 12.25, 15.757], [0.914, 7.925, 15.753], [0.926, 16.036, 15.775], [1.212, 4.278, 17.98], [5.064, 1.996, 18.793], [1.172, 7.346, 17.894], [4.045, 5.074, 18.326], [1.098, 10.078, 18.988], [4.023, 8.367, 18.33], [1.164, 12.817, 17.901], [4.007, 11.723, 18.343], [1.223, -0.255, 17.976], [4.049, 15.02, 18.326], [0.934, 1.996, 21.261], [3.65, 0.34, 21.11], [0.733, 5.195, 21.168], [3.654, 3.632, 21.123], [0.651, 8.296, 21.348], [3.569, 6.808, 21.014], [0.642, 11.842, 21.355], [3.607, 10.052, 21.114], [0.729, 14.941, 21.172], [3.559, 13.305, 21.025], [2.355, 1.986, 23.895], [5.242, 0.372, 23.895], [2.355, 5.214, 23.895], [5.242, 3.6, 23.895], [2.355, 8.443, 23.895], [5.242, 6.829, 23.895], [2.355, 11.672, 23.895], [5.242, 10.057, 23.895], [2.355, 14.9, 23.895], [5.242, 13.286, 23.895], [1.205, 3.6, 26.594], [4.093, 1.986, 26.594], [1.205, 6.829, 26.594], [4.093, 5.214, 26.594], [1.205, 10.057, 26.594], [4.093, 8.443, 26.594], [1.205, 13.286, 26.594], [4.093, 11.672, 26.594], [1.205, 0.372, 26.594], [4.093, 14.9, 26.594]]}, "structure_relaxed_by_DFT": {"cell_angstrom": [[5.776, 0.0, 0.0], [0.0, 16.143, 0.0], [0.0, 0.0, 32.094]], "elements": ["O", "O", "O", "O", "O", "O", "La", "La", "Sc", "Sc", "Sc", "Sc", "La", "La", "O", "O", "O", "O", "O", "O", "O", "O", "O", "O", "O", "O", "La", "La", "Sc", "Sc", "Sc", "Sc", "La", "La", "O", "O", "O", "O", "O", "O", "O", "O", "O", "O", "O", "O", "La", "La", "Sc", "Sc", "Sc", "Sc", "La", "La", "O", "O", "O", "O", "O", "O", "O", "O", "O", "O", "O", "O", "La", "La", "Sc", "Sc", "Sc", "Sc", "La", "La", "O", "O", "O", "O", "O", "O", "In", "In", "In", "In", "In", "In", "In", "In", "In", "In", "In", "In", "In", "In", "In", "In", "In", "In", "In", "In", "In", "In", "In", "In", "In", "In", "In", "In", "In", "In", "In", "In", "In", "In", "In", "In", "In", "In", "In", "In"], "positions_angstrom": [[3.713, 4.114, 5.5], [3.713, 12.186, 5.5], [3.713, 8.003, 5.502], [3.713, 16.075, 5.502], [0.271, 2.022, 5.806], [0.271, 10.094, 5.806], [2.697, 6.058, 6.321], [2.697, 14.129, 6.321], [5.529, 0.083, 6.372], [5.529, 8.155, 6.372], [5.529, 3.96, 6.371], [5.529, 12.032, 6.371], [2.684, 2.023, 6.149], [2.684, 10.094, 6.149], [0.149, 6.058, 6.53], [0.149, 14.13, 6.53], [1.631, 3.757, 7.514], [1.631, 11.828, 7.514], [1.63, 0.295, 7.516], [1.63, 8.366, 7.516], [4.666, 3.684, 8.126], [4.666, 11.755, 8.126], [4.666, 0.357, 8.128], [4.666, 8.428, 8.128], [3.124, 6.056, 8.607], [3.124, 14.128, 8.607], [0.253, 2.021, 9.157], [0.253, 10.093, 9.157], [2.876, 16.142, 9.166], [2.876, 8.07, 9.166], [2.877, 4.042, 9.165], [2.877, 12.114, 9.165], [5.584, 6.056, 9.18], [5.584, 14.127, 9.18], [2.703, 2.02, 9.693], [2.703, 10.092, 9.693], [1.18, 4.453, 10.339], [1.18, 12.525, 10.339], [1.18, 7.654, 10.339], [1.18, 15.725, 10.339], [4.077, 4.445, 10.858], [4.084, 12.531, 10.86], [4.083, 7.651, 10.861], [4.076, 15.737, 10.859], [5.592, 2.018, 11.512], [5.594, 10.09, 11.521], [2.665, 6.056, 11.972], [2.665, 14.125, 11.971], [5.773, 16.145, 12.028], [5.777, 8.073, 12.039], [5.773, 4.035, 12.029], [5.777, 12.106, 12.038], [3.144, 2.019, 12.034], [3.149, 10.09, 12.069], [0.185, 6.048, 12.564], [0.186, 14.132, 12.563], [1.814, 3.716, 13.044], [1.844, 11.842, 13.008], [1.813, 0.321, 13.044], [1.844, 8.339, 13.007], [4.601, 3.746, 13.752], [4.63, 11.819, 13.782], [4.602, 0.289, 13.752], [4.629, 8.362, 13.78], [3.043, 6.038, 14.502], [3.044, 14.14, 14.503], [5.523, 2.017, 15.171], [5.517, 10.089, 15.251], [2.702, 0.062, 14.781], [2.694, 8.116, 14.777], [2.703, 3.974, 14.783], [2.694, 12.062, 14.777], [5.499, 6.045, 14.827], [5.501, 14.132, 14.825], [3.102, 2.017, 15.286], [2.992, 10.09, 15.147], [0.907, 4.119, 15.756], [0.908, 12.262, 15.742], [0.908, 7.917, 15.739], [0.909, 16.057, 15.758], [1.137, 4.2, 17.982], [4.873, 1.999, 18.747], [1.073, 7.288, 17.906], [3.964, 5.218, 18.23], [1.118, 10.078, 18.862], [3.932, 8.474, 18.177], [1.057, 12.876, 17.912], [3.917, 11.661, 18.18], [1.162, -0.166, 17.983], [3.983, 14.908, 18.236], [0.886, 1.992, 21.209], [3.577, 0.294, 21.076], [0.68, 5.189, 21.119], [3.575, 3.692, 21.077], [0.622, 8.299, 21.271], [3.521, 6.857, 20.906], [0.61, 11.826, 21.276], [3.567, 10.06, 21.034], [0.678, 14.937, 21.115], [3.508, 13.268, 20.917], [2.397, 1.988, 23.87], [5.285, 0.374, 23.87], [2.397, 5.216, 23.87], [5.285, 3.602, 23.87], [2.397, 8.445, 23.87], [5.285, 6.831, 23.87], [2.397, 11.673, 23.87], [5.285, 10.059, 23.87], [2.397, 14.902, 23.87], [5.285, 13.288, 23.87], [1.248, 3.602, 26.569], [4.136, 1.988, 26.569], [1.248, 6.831, 26.569], [4.136, 5.216, 26.569], [1.248, 10.059, 26.569], [4.136, 8.445, 26.569], [1.248, 13.288, 26.569], [4.136, 11.673, 26.569], [1.248, 0.374, 26.569], [4.136, 14.902, 26.569]]}, "run_times": ["search of a film's placings with PET-MAD (120 atoms): 56 s on 16 vCPUs (Intel Xeon).", "r²SCAN+rVV10 relaxation of a slab, 5 runs (40 to 120 atoms): 120 to 517 s each on 16 vCPUs (AMD EPYC, Intel Xeon).", "r²SCAN+rVV10 levels of a slab (120 atoms): 147 s on 16 vCPUs (AMD EPYC)."]}